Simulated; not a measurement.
{"formula": "Ba3CdRuO6", "space_group": "R-3c", "property": "relaxed structure and formation energy", "method": {"name": "r²SCAN", "program": "dft", "known_error": "On oxides and halides in our tests, it missed measured formation enthalpies by 0.07 eV per atom and volumes by 1% on average. Its competing phases and elements may have used any of our builds. Put on one zero, their energies agreed within 0.13 meV per atom in nine of ten, but about one magnetic run in fifty ended in another state."}, "notes": ["A learned potential took the relaxation's first steps, and DFT finished it. No distortion of lower symmetry was looked for, except any that an order of spins or orbitals brings, so the crystal may be unstable against one.", "The hull is built from a list of measured and predicted phases of these elements, in the same method. Most of those were relaxed by a learned potential and then loosely by DFT, which in a few left the potential's cell as it was.", "In our tests the cohesive energies of 22 transition metals missed by 0.4 eV per atom on average, and a compound carries its elements' errors in proportion.", "The formation energy is relative to bcc Ba, hcp Cd, hcp Ru and O₂ molecules.", "Our list of phases has no other structure of this formula, so none was compared.", "The calculation leaves out spin–orbit coupling, which is strong on Ru, and can change or remove the moments, and with them the order and any gap.", "r²SCAN can choose the wrong magnetic order, or give one to a crystal that really has none."], "caution": "Some of these results are doubtful; see the notes after them.", "structure": {"cell": {"a": 10.176, "c": 11.871}, "sites": [["Ba", "18e", 0.3604, 0, 0.25], ["Cd", "6a", 0, 0, 0.25], ["Ru", "6b", 0, 0, 0], ["O", "36f", 0.0168, 0.1663, 0.3958]], "relaxed_in": "r²SCAN", "before_relaxation": {"source": "a guess, made by putting other elements into another crystal's structure, and relaxing or resizing it with learned potentials", "space_group": "R-3c", "cell": {"a": 10.131, "c": 11.863}, "sites": [["Ba", "18e", 0.3605, 0, 0.25], ["Cd", "6a", 0, 0, 0.25], ["Ru", "6b", 0, 0, 0], ["O", "36f", 0.016, 0.1652, 0.3958]]}}, "values": {"formation_energy_eV_per_atom": -2.234, "energy_above_hull_meV_per_atom": 0, "cohesive_energy_eV_per_atom": 5.01, "band_gap_eV": 0.34, "gap_is_direct": false, "least_direct_gap_eV": 0.37, "density_g_per_cm3": 6.75, "volume_Å3_per_atom": 16.13, "magnetic_order": "ferromagnetic", "kind_of_order_is_decided_in_this_method": false, "net_moment_μB_per_formula_unit": 2.0, "dimensions_of_bonding": 3, "is_polar": false, "nearest_neighbours_Å": {"Ru–O": 2.03, "Cd–O": 2.37, "Ba–O": 2.69}, "neighbours": {"Ba": "8 O at 2.69 to 2.87 Å", "Cd": "6 O at 2.37 Å [distorted CdO₆ trigonal prism]", "Ru": "6 O at 2.03 Å [RuO₆ octahedron, angles 87 to 93°]", "O": "1 Ru at 2.03 Å, 1 Cd at 2.37 Å (Ru–O–Cd 84°) and 4 Ba at 2.69 to 2.87 Å"}, "shortest_distances_of_other_pairs_Å": {"Cd–Ru": 2.97, "Ba–Ru": 3.41, "Ba–Cd": 3.67, "Ba–Ba": 3.82}, "lowest_mixture_of_other_formulas": [{"formula": "Ba2RuO4", "space_group": "I4/mmm", "share_of_atoms": 0.636, "formation_energy_eV_per_atom": -2.298, "structure_is_from": "the Materials Project"}, {"formula": "BaCdO2", "space_group": "Pnma", "share_of_atoms": 0.364, "formation_energy_eV_per_atom": -2.054, "structure_is_from": "the Materials Project"}], "energy_above_that_mixture_meV_per_atom": -25}, "notes_on_the_results": {"notes": ["Another state ties with parallel spins, which are shown by convention.", "Through its 8 O, Ba shares faces with 4 Ba and 2 Ru, edges with 4 Ba and 3 Cd, and corners with 4 Ba, 2 Cd and 2 Ru. Through its 6 O, Cd shares faces with 2 Ru, edges with 9 Ba, and corners with 6 Ba. Through its 6 O, Ru shares faces with 6 Ba and 2 Cd, and corners with 6 Ba.", "The relaxed crystal is itself among the listed phases, one built by analogy with a form of NaBa₃RuO₆.", "The magnetic order is undecided, since the lowest states are too close to rank with confidence.", "A distortion to a lower symmetry strains the crystal by up to 1.4% and shifts atoms by up to 0.07 Å, which is averaged out in the structure that is given. Before that averaging, Ru has 6 O (2 at 1.98, 2 at 2.05 and 2 at 2.07 Å).", "The band gap is indirect, from a point near k = (0.23, 0.77, 0.18) to Γ. Both edges of the gap belong to the minority spin. The least direct gap within one spin lies at the zone-boundary point k = (0.5, 0.5, 0). Here k is in the reciprocal axes of the conventional cell.", "Without a U, the gap in r²SCAN of a compound with moments on an open d shell can be several times too narrow."]}, "run_times": {"relaxation_and_ground_state": ["The learned potential PET-MAD, first guess at the structure, which DFT may not use (22 atoms): 10 s on 4 vCPUs (AMD EPYC).", "r²SCAN single point, 3 runs (22 atoms): from 15 s (108 k-points, light settings) to 31 s (32 k-points, spin-polarised) on 4 vCPUs (Intel Xeon), summing to 68 s.", "r²SCAN single point, 21 runs (spin-polarised): from 9 s (22 atoms, 4×4×4 k-mesh, light settings) to 3.2 min (44 atoms, 64 k-points) on 16 vCPUs, summing to 15 min.", "r²SCAN relaxation, 4 runs (spin-polarised): from 48 s (44 atoms, 24 k-points, 8 steps) to 94 s (44 atoms, 30 k-points, 10 steps) on 16 vCPUs (Intel Xeon), summing to 4.2 min.", "r²SCAN single point (22 atoms, 108 k-points, spin-polarised, light settings): 21 s on 16 vCPUs (Intel Xeon).", "r²SCAN single point with band energies, 2 runs (22 atoms, 120 k-points, spin-polarised): 53 s (bands at 37 k-points) and 68 s (bands at 129 k-points) on 16 vCPUs (Intel Xeon).", "Together these used 5.8 vCPU-hours."]}}